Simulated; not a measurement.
{"formula": "AuIn5S8", "space_group": "F-43m", "property": "Seebeck coefficient against doping and temperature", "of": {"carriers": "electrons"}, "method": {"name": "Boltzmann equation at a constant relaxation time, on r²SCAN's bands with spin–orbit coupling", "program": "The DFT code and BoltzTraP2 26.3.1", "known_error": "In our tests on six undoped semimetals at 300 K, it had the wrong sign in four, and missed the measured coefficients by 9 to 177 μV/K. In later tests with the DFT code on ScAs and WSi₂, whose bands overlap by over 1 eV, it had the right signs, and missed their small coefficients by up to 7 μV/K. In our tests on 18 doped crystals with gaps under 1 eV in r²SCAN, it missed 76 measured coefficients by 24 μV/K in the median, and nine in ten by under 100."}, "notes": ["BoltzTraP2 interpolated the bands from 107 k-points that symmetry leaves distinct, and misses further points near the edges by about 2 meV.", "The undoped values hang on the gap, and the coefficient above all on the assumption that electrons and holes have the same relaxation time.", "Each mass is that of one parabolic band with as many electrons and the same conductivity or Seebeck coefficient. Those are of the electrons alone, and count the undoped crystal's own among them.", "While one sign of carrier conducts, the coefficient depends on how the relaxation time changes with energy, and not on its length. The second set of values has scattering in proportion to the density of states, which in doped crystals missed measurements by more, nearly always falling short, and sometimes had the wrong sign.", "Doping only moves the Fermi level in the static crystal's bands, which is crude at 10²¹ per cm³. Phonon drag and polarons are left out, and whether the crystal can be so doped or so heated isn't calculated.", "The remaining notes are on the crystal's structure and ground state.", "The ground state's two gaps alone don't show whether spin–orbit coupling has inverted the bands."], "caution": "Some of these results are doubtful; see the notes after them.", "values": {"net_doping_per_cm3": [1e+18, 1e+19, 1e+20, 1e+21], "seebeck_coefficient_microvolt_per_K": {"300 K": [-107, -73, -23, null], "600 K": [-83, -87, -46, null], "900 K": [-80, -83, -67, null]}, "seebeck_coefficient_with_scattering_by_density_of_states_microvolt_per_K": {"300 K": [-85, -35, -5, null], "600 K": [-63, -53, -11, null], "900 K": [-55, -51, -18, null]}, "conductivity_over_relaxation_time_1e18_per_ohm_m_s": {"300 K": [0.68, 2.0, 13, null], "600 K": [2.7, 3.2, 13, null], "900 K": [5.2, 5.6, 12, null]}, "undoped_seebeck_coefficient_microvolt_per_K": {"300 K": -104, "600 K": -82, "900 K": -79}, "undoped_seebeck_coefficient_with_scattering_by_density_of_states_microvolt_per_K": {"300 K": -93, "600 K": -64, "900 K": -55}, "undoped_conductivity_over_relaxation_time_1e18_per_ohm_m_s": {"300 K": 0.61, "600 K": 2.6, "900 K": 5.2}, "undoped_carriers_of_each_sign_per_cm3": {"300 K": 2.5e+18, "600 K": 1.4e+19, "900 K": 3.2e+19}, "fermi_level_above_the_conduction_band_bottom_eV": {"300 K": [0.06, 0.14, 0.48, null], "600 K": [0.15, 0.18, 0.48, null], "900 K": [0.24, 0.25, 0.47, null]}, "conductivity_mass_in_electron_masses": {"300 K": [0.12, 0.14, 0.22, null], "600 K": [0.16, 0.16, 0.22, null], "900 K": [0.19, 0.19, 0.23, null]}, "seebeck_mass_in_electron_masses": {"300 K": [0.11, 0.12, 0.16, null], "600 K": [0.13, 0.13, 0.17, null], "900 K": [0.14, 0.15, 0.17, null]}, "highest_power_factor_over_relaxation_time_1e10_W_per_m_K2_s": {"300 K": 1.1, "600 K": 3.1, "900 K": 5.6}, "doping_at_that_power_factor_per_cm3": {"300 K": 7e+18, "600 K": 4e+19, "900 K": 8e+19}, "seebeck_coefficient_at_that_power_factor_microvolt_per_K": {"300 K": -87, "600 K": -73, "900 K": -73}, "with_a_coefficient_of_at_least_100_microvolt_per_K": {"highest_power_factor_over_relaxation_time_1e10_W_per_m_K2_s": {"300 K": 1.1}, "doping_at_that_power_factor_per_cm3": {"300 K": 4e+18}, "seebeck_coefficient_at_that_power_factor_microvolt_per_K": {"300 K": -100}}, "gap_of_these_bands_eV": 0.09}, "structure": {"cell": {"a": 10.857}, "sites": [["Au", "4a", 0, 0, 0], ["In", "4c", 0.25, 0.25, 0.25], ["In", "16e", 0.6305, 0.6305, 0.6305], ["S", "16e", 0.3838, 0.3838, 0.3838], ["S", "16e", 0.8684, 0.8684, 0.8684]], "relaxed_in": "r²SCAN", "starting_structure": "a calculated one from the Alexandria database"}, "ground_state": {"method": "r²SCAN", "program": "dft", "energy_above_hull_meV_per_atom": 22, "magnetic_order": "none"}, "notes_on_the_results": {"notes": ["The undoped crystal's own electrons and holes change the coefficient by 10 μV/K or more up to 10¹⁸ per cm³ at 300 K, up to 10¹⁹ at 600 K and up to 10¹⁹ at 900 K, and the second set's often at heavier doping and lower temperature too. Those values hang on the gap, and on giving electrons and holes the same relaxation time. r²SCAN usually makes a gap too narrow. HSE06 gives these bands a gap of 0.56 eV.", "The bands have a gap of 0.09 eV, against a gap of 0.15 eV without spin–orbit coupling. A narrow gap or an overlap can change much with the method, and these results with it.", "Within 0.3 eV of their bottom, the conduction bands have minima at Γ (one valley).", "A null Seebeck coefficient at one doping is where the Fermi level would lie over 0.5 eV beyond the gap, which wasn't calculated.", "The highest power factor is sought among the dopings of 10¹⁷ to 10²¹ per cm³ that give the coefficient the carriers' own sign, and leave the Fermi level within 0.5 eV of the gap. At 300, 600 and 900 K its coefficient is under 100 μV/K in size, so the carriers' own conduction of heat would leave a poor thermoelectric.", "The remaining notes are on the crystal's structure and ground state.", "In r²SCAN, a gap as narrow as this crystal's is often half the real one, or less."]}, "run_times": {"this_property": ["r²SCAN+SOC single point with band energies, 4 runs (14 atoms, 4×4×4 k-mesh): from 13 s (bands at 7 k-points) to 61 s (bands at 64 k-points) on 16 vCPUs, summing to 1.9 min.", "BoltzTraP2, band interpolation and Boltzmann transport (14 atoms, 18 bands, 107 irreducible k-points): 6 s on 4 vCPUs (AMD EPYC).", "BoltzTraP2, band interpolation and search for valleys (14 atoms, 18 bands, 107 irreducible k-points): 7 s on 4 vCPUs (AMD EPYC).", "Together these used 32 vCPU-minutes."]}}